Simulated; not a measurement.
{"formula": "ScTi2Ni4Ge4", "space_group": "Immm", "property": "plasma frequency and Fermi velocity", "method": {"name": "r²SCAN", "program": "The DFT code and BoltzTraP2 26.3.1", "known_error": "In our tests on 28 metals, its plasma frequencies missed the measured ones by 13% in the median and were mostly too high, most of all in the magnets Fe and FeSn, at 1.7 and 2.6 times the measured."}, "notes": ["BoltzTraP2 interpolated the bands from 560 irreducible k-points. The sums over the Fermi surface are at 300 K, without spin–orbit coupling. The plasma frequency is Drude's, unscreened. All electrons are taken to have one mean free path λ, which isn't calculated. Correlations that make electrons heavier are left out."], "structure": {"cell": {"a": 3.78, "b": 6.555, "c": 12.49}, "sites": [["Sc", "2a", 0, 0, 0], ["Ti", "4j", 0.5, 0, 0.3757], ["Ni", "8l", 0, 0.3006, 0.3222], ["Ge", "4h", 0, 0.1913, 0.5], ["Ge", "4i", 0, 0, 0.2198]], "relaxed_in": "r²SCAN", "starting_structure": "a calculated one from the Open Quantum Materials Database"}, "values": {"plasma_frequency_eV": 2.25, "rms_fermi_velocity_1e5_m_per_s": 1.93, "resistivity_times_mean_free_path_1e-16_ohm_m2": 23.3, "lowest_plasma_frequency_eV": 1.75, "highest_plasma_frequency_eV": 2.46, "resistivity_times_mean_free_path_along_best_axis_1e-16_ohm_m2": 20.3, "resistivity_times_mean_free_path_along_worst_axis_1e-16_ohm_m2": 30.7}, "ground_state": {"method": "r²SCAN", "program": "dft", "energy_above_hull_meV_per_atom": 29, "magnetic_order": "none"}, "notes_on_the_results": {"notes": ["The plasma frequency is 2.46 eV along b, 2.46 along a and 1.75 along c, with a root mean square of 2.25. On their own k-mesh, these sums have 0.73 states per eV and atom at the Fermi level.", "The resistivity times λ is 20.3 × 10⁻¹⁶ Ω m² along b, 21.3 along a and 30.7 along c, with a harmonic mean of 23.3."]}, "run_times": {"this_property": ["r²SCAN single point with band energies, 5 runs (11 atoms, 288 k-points): from 11 s (bands at 93 k-points) to 19 s (bands at 320 k-points) on 16 vCPUs (AMD EPYC), summing to 81 s.", "BoltzTraP2, band interpolation and Boltzmann transport, 3 runs (11 atoms, 5 bands): from 2 s (93 irreducible k-points) to 3 s (560 irreducible k-points) on 4 vCPUs (AMD EPYC), summing to 8 s.", "Together these used 22 vCPU-minutes."]}}